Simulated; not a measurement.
{"formula": "Sr6ZnGa3", "space_group": "P2_1/m", "property": "orbital make-up of the electronic states", "method": {"name": "r²SCAN, with Löwdin's projections of the states", "program": "our DFT code", "known_error": "In our tests on 61 crystals, our DFT code and VASP agreed within 0.05 eV on a centre and 1 point on a share nine times in ten, but another choice of orbitals often changes a share by 10 to 60% of itself, and typically moves a centre by 0.1 eV, or by 0.3 for an early metal's d and 0.7 for a metal's p."}, "notes": ["Our DFT code projects the states on free atoms' orbitals, made orthogonal by Löwdin's method, and our own script averages over energy, so counts and shares are approximate.", "A shell's centre is the mean energy of the middle 80% of its filled states, over all its element's atoms, and its marks are the means around their 10% and 90% points. Its count includes its share of the bonds, so a formally empty shell has one too.", "In our tests against measurement (in arXiv:1505.05245 and arXiv:2007.11150), r²SCAN put the d states of Zn and Cd 1.6 to 3.2 eV too high.", "Energies are from the Fermi level, and states are counted down to −17 eV. A shell may have gaps between its marks, so its centre is a mean and needn't be a level. Weight in a distant band can pull a mark far out, and the centre too.", "Densities of states are of both spins, and are converged to about 5%, except beside narrow peaks and in dips. Those at the Fermi level are averaged over about 0.1 eV, so beside a steep edge they take in its tail.", "The rest of the states lies in shells that aren't named, such as most elements' outer s, or in no orbital, as between the atoms. Most metals' empty p shells aren't projected on, so their neighbours' counts and shares take in part of that weight.", "The empty d shell of Sr is projected on for the shares, and not for the counts.", "The d shell of Sr is wide enough to take in part of the neighbours' states, so its weight at the Fermi level can be too high."], "caution": "The crystal's structure or ground state is in some doubt; see the notes after the results.", "structure": {"cell": {"a": 11.386, "b": 4.406, "c": 14.999, "beta": 107.5}, "sites": [["Sr", "2e", -0.005, 0.25, 0.3827], ["Sr", "2e", 0.2133, 0.25, 1.0182], ["Sr", "2e", 0.3933, 0.25, 0.3732], ["Sr", "2e", 0.3087, 0.25, 0.619], ["Sr", "2e", 0.5903, 0.25, 0.1354], ["Sr", "2e", 0.8881, 0.25, 0.7897], ["Zn", "2e", 0.5972, 0.25, 0.8041], ["Ga", "2e", 0.1766, 0.25, 0.7872], ["Ga", "2e", 0.7709, 0.25, 0.5468], ["Ga", "2e", 0.8894, 0.25, 0.1514]], "relaxed_in": "r²SCAN", "starting_structure": "a guess, made by putting other elements into a known structure and scaling its cell"}, "values": {"filled_shells": {"Zn 3d": {"electrons_per_atom": 10.0, "centre_eV": -7.14, "lower_mark_eV": -7.2, "upper_mark_eV": -7.1}, "Ga 4s": {"electrons_per_atom": 1.5, "centre_eV": -5.73, "lower_mark_eV": -7.8, "upper_mark_eV": -2.8}, "Ga 4p": {"electrons_per_atom": 3.1, "centre_eV": -1.21, "lower_mark_eV": -3.9, "upper_mark_eV": -0.2}}, "states_at_the_fermi_level_per_eV_per_atom": 0.89, "mean_states_per_eV_per_atom_in_ranges_from_the_fermi_level": {"−1.5 to 0 eV": 0.72, "−0.3 to 0 eV": 0.95, "0 to 0.3 eV": 0.63, "0 to 1.5 eV": 0.81}, "shares_at_the_fermi_level_percent": {"Sr 4d": 53, "Ga 4p": 29, "Ga 4s": 1, "the rest": 17}, "states_at_the_fermi_level_per_eV_per_atom_of_its_element": {"Sr 4d": 0.79, "Zn 3d": 0.003, "Ga 4s": 0.032, "Ga 4p": 0.85}}, "ground_state": {"method": "r²SCAN", "program": "our DFT code", "energy_above_hull_meV_per_atom": 62, "magnetic_order": "none"}, "notes_on_the_results": {"notes": ["Within 1.5 eV of the Fermi level the density of states, per eV and atom and averaged over about 0.1 eV, is highest (1.06) at +0.95 eV. Within 1.5 eV of the Fermi level it is lowest (0.42) at −1.30 eV.", "The remaining notes are on the crystal's structure and ground state.", "The crystal's relaxation moved far from the starting structure."]}, "run_times": {"this_property": ["Our DFT code, r²SCAN single point with density of states, 2 runs (20 atoms, 96 k-points, 450-point k-mesh for the density of states): 1.9 to 3.3 min each on 16 vCPUs.", "Of these, the runs added for the analysis of the shells (methods run: r²SCAN) used 53 vCPU-minutes.", "Of these, the runs added for the analysis of the Fermi level (methods run: r²SCAN) used 31 vCPU-minutes.", "A calculation may also rest on runs that weren't added for it."]}}